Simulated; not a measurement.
{"formula": "CaV2O6", "space_group": "C2/m", "property": "point defect", "of": {"defect": "Nd on Ca's site"}, "method": {"name": "HSE06 supercell at one k-point, with the atoms held where r²SCAN left them after a search in PBEsol, and corrected for its size, with the 4f electrons of Nd held in the core, as many as Nd³⁺ has", "program": "VASP 6.6.1, with our DFT code for the band gap and the permittivities, and pydefect 0.10.1 for the correction", "known_error": "This sort of defect wasn't checked systematically, but donors' levels deeper than 0.1 eV were 0.3 eV from measured ones on average, and anion vacancies' 0.5 eV; any level at which the 4f shell of Nd gains or loses an electron is missing, and so is any charge that needs one."}, "notes": ["Charges from +1 to −1 were calculated, in a supercell of 54 atoms whose images lie 9.5 Å apart. There, at one mean-value k-point, away from Γ, VASP relaxed ten defect structures with PBEsol, and then, with r²SCAN, the best at each charge that the defect held. A relaxation stops, often at its first step in the second functional, once it is predicted to gain under 4 meV more in the first or 8 meV in the second, and that gain is counted. One that runs out of steps may have up to 50 meV left. The size correction (after Kumagai and Oba) uses a static permittivity of 7.4 to 17.5 by axis.", "Only the nearest neighbours are listed, so longer bonds may be left out.", "In such a compound of V, HSE06's gap may be too wide as well as too narrow, and the levels' depths err with it.", "The remaining notes are on the crystal's structure and ground state.", "A crystal with this formula and space group has been made, but this one began from another, predicted structure, and needn't have the same arrangement of atoms.", "In our tests on thirteen oxides of pentavalent V, the gap in r²SCAN was from 13% narrower than the measured one to 30% wider, and more often wider."], "caution": "Some of these results are doubtful; see the notes after them.", "values": {"host_band_gap_eV": 4.51, "stable_charges": [1, 0], "transition_levels": [{"charges": "+1/0", "above_valence_band_eV": 3.64, "below_conduction_band_eV": 0.87}]}, "structure": {"cell": {"a": 10.111, "b": 3.636, "c": 7.131, "beta": 103.51}, "sites": [["Ca", "2a", 0, 0, 0], ["V", "4i", 0.2362, 0, 0.6712], ["O", "4i", 0.0901, 0, 0.7282], ["O", "4i", 0.246, 0, 0.3964], ["O", "4i", 0.36, 0, 0.874]], "relaxed_in": "r²SCAN", "starting_structure": "a calculated one from the Alexandria database"}, "ground_state": {"method": "r²SCAN", "program": "our DFT code", "energy_above_hull_meV_per_atom": 0, "magnetic_order": "none"}, "notes_on_the_results": {"notes": ["VASP then ran HSE06 on two of the defect's structures and on the perfect cell, with the atoms held. Those are the states that were stable in r²SCAN or might become so, and the hybrid hasn't tested any other charge. The valence-band top is the perfect cell's highest level, moved by r²SCAN's step from its k-point to the true top, and the gap of 4.5 eV is HSE06's by our DFT code.", "As the Fermi level rises through the gap, the defect's charge goes from +1 to 0. (+1/0) lies 3.64 eV above the valence-band top and 0.87 eV below the conduction-band bottom. No negative state was found to be stable in the gap.", "Counting from the valence-band top, the study from r²SCAN's energies, in the same gap, has (+1/0) at 3.44 eV.", "At a charge of +1, it has 6 O at 2.37 Å, where Ca had 6 O at 2.34 Å. At a charge of 0, with one unpaired electron and 67% of the atoms' spin on one V, it has 6 O at 2.37 Å, where Ca had 6 O at 2.34 Å.", "At a charge of 0, HSE06 leaves a force of 3.2 eV/Å, net of any in the perfect cell, on an atom, so that state might gain up to some tenths of an eV by relaxing.", "The 4f electrons of Nd are held in the core, so any band edge, level or trapping that they would bring is left out. At a charge of −1 the extra electrons spread widely from each of the search's usual starting structures that settled in PBEsol, whose conduction band lies too low. A DX centre isn't ruled out."]}, "run_times": {"this_property": ["Our DFT code, r²SCAN single point (9 atoms, 100 k-points): 7 s on 4 vCPUs (AMD EPYC).", "Our DFT code, HSE06 single point with band energies (9 atoms, 50 k-points, bands at 4 k-points): 43 s on 16 vCPUs (AMD EPYC).", "Our DFT code, r²SCAN single point with band energies (9 atoms, 162 k-points, bands at 4 k-points): 7 s on 4 vCPUs (AMD EPYC).", "Our DFT code, r²SCAN DFPT Γ-point phonons, permittivity and Born charges with their ground state (9 atoms, 100 k-points, further k-points of its own for the field's response): 17 s on 16 vCPUs (AMD EPYC).", "pydefect, finite-size charge corrections, 11 runs: 2 to 3 s each on 4 vCPUs (AMD EPYC), summing to 23 s.", "Its runs, timed or not, include those on the perfect crystal, and the semilocal search for the defect's structures."]}}